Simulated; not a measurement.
{"material": "amorphous SiO₂/largely crystalline HfO₂ with an oxide layer of 75% Ta and 25% Lu", "family": "dipole layers between amorphous silica and largely crystalline hafnia", "design": {"dopant": "Lu", "codopant": "Ta", "share": 75}, "added_cations_1e14_per_cm2": {"Lu": 1.81, "Ta": 5.44}, "method": "Learned potentials made this structure. NEP89 quenched the two films, and PET-MAD relaxed them, and then, with every mass set to 25 u, melted the middle of the stack at 5000 K, held it at 3200 K for 4.5 ps, cooled it to 1400 K in 9 ps and then to 100 K, and relaxed it. r²SCAN at 500 eV (PAW, Γ point, dipole correction) then relaxed it for up to 12 steps, towards 0.12 eV/Å. Atoms tagged 0 stayed where the potentials put them, and those tagged 2 moved as one body. The undoped stacks' and crystalline oxides' values were calculated beforehand in the DFT code, with the same PAW files. A threshold shift is the vacuum step of a blank, which is the same stack with a layer of HfO₂, less this stack's.", "check_against_measurements": "This method missed its check: for six elements, differences between mean shifts were 0.32 V off, where 0.25 was allowed and predicting no change gives 0.44. That supports a large change's direction, and not its size. The other quantities are unchecked. No measured shift was compared for Lu.", "limits": "There is no silicon channel, gate metal or fixed charge, and the layer was put at the interface by hand. The potentials have no explicit long-range electrostatics. PET-MAD's energies favour large dipoles more than r²SCAN's do, so it probably exaggerates differences between layers. The slab's free faces can set its gap. The melt's height is fixed by an assumed volume for each oxide, which the added thickness mostly repeats.", "note": "This is one small glass. Its step scatters from glass to glass by 0.6 to 1.2 V, depending on the layer, so only the mean of many is a prediction. A state's shares are as the DFT code divides it among the atoms, and another division would give other shares.", "zero_of_the_shifts": "The blank only adds HfO₂ to HfO₂, which should shift nothing, yet its vacuum step lies 0.26 ± 0.05 V from that of the stack with no layer, for an unknown cause. So the zero of these shifts is unsure by about that much, and those from the blank were mostly more negative than the measured ones.", "threshold_shift_of_all_cells_V": {"mean": 0.035, "standard_error": 0.078, "cells": 127, "mean_from_the_stack_with_no_layer": 0.296}, "r2SCAN": {"vacuum_step_hafnia_less_silica_eV": -2.375, "slab_gap_eV": 2.565, "highest_filled_state_shares": {"O": 0.94, "Si": 0.05, "Hf": 0.0, "Lu": 0.0, "Ta": 0.0}, "lowest_empty_state_shares": {"O": 0.37, "Si": 0.0, "Hf": 0.03, "Lu": 0.01, "Ta": 0.59}, "threshold_shift_V": 1.348, "largest_force_left_eV_per_angstrom": 0.074, "dopants": {"Lu": {"effective_coordination_number": 4.67, "oxygen_bond_angstrom": 2.204, "share_of_its_oxygens_on_Si": 0.22, "share_of_its_oxygens_on_Hf": 0.56}, "Ta": {"effective_coordination_number": 4.97, "oxygen_bond_angstrom": 1.924, "share_of_its_oxygens_on_Si": 0.29, "share_of_its_oxygens_on_Hf": 0.42}}, "Si_O_Si_bridges": 44, "oxygens_on_one_Si": 9, "O_O_bonds": 0}, "structure_from_the_learned_potentials": {"cell_angstrom": [10.5, 10.5, 30.0], "elements": "O Si O Si O O O O O O Si O Si O O O O Si O Si O O O Si O O Si O O O O Si Si Si O O Si O Si O O O O O O O Si Si Si O Si O Si Si O Si O O O O Si O Si Si O O O O O O Si O O Hf O O O O O O O Hf O O Hf O O Hf Hf Hf Hf O O O O O Hf O O O O O Hf O Hf Hf Hf O Hf O Hf Hf O O O Hf O Hf Hf O O O O Hf O O O O O O Hf O O Hf O O Hf O O Hf Hf O O O O O Lu O Ta O O O Ta Ta O O Ta O O O O O Ta Lu O O Ta O O O", "tags": "10001100010110110101101110011001111100011100111000100111100001000000010011211212221112221112221121211221212112211211211221221222211222112112221111111111111111111111111111", "positions_angstrom": [[1.497, 3.47, 10.192], [8.499, 0.38, 6.67], [6.005, 5.307, 8.263], [9.253, 5.872, 7.205], [7.085, 5.557, 15.947], [6.9, 3.58, 10.125], [2.183, 1.842, 8.451], [8.112, 10.235, 8.114], [0.698, 2.908, 6.531], [6.262, 9.08, 9.728], [9.8, 2.844, 7.378], [8.418, 7.953, 10.758], [1.023, 2.052, 9.549], [5.594, 0.103, 7.644], [1.702, 2.352, 14.493], [0.924, 0.841, 10.578], [1.512, 9.627, 8.12], [6.862, 8.273, 10.998], [10.091, 1.973, 8.714], [9.391, 6.802, 10.128], [4.296, 4.004, 9.983], [7.318, 10.379, 5.658], [6.962, 1.029, 9.949], [2.835, 4.275, 10.749], [0.278, 0.581, 13.074], [7.854, 5.862, 6.373], [1.434, 7.113, 6.356], [1.388, 9.011, 11.833], [2.838, 8.212, 10.056], [1.994, 0.681, 6.091], [9.397, 4.352, 7.744], [1.877, 7.42, 11.183], [1.335, 0.07, 11.93], [2.764, 2.28, 13.227], [6.338, 3.459, 18.828], [6.697, 9.151, 12.405], [5.011, 2.874, 6.456], [5.503, 6.865, 6.155], [4.252, 7.87, 6.163], [0.393, 7.13, 10.523], [2.284, 7.039, 12.77], [2.712, 0.855, 12.471], [9.069, 6.907, 8.469], [4.816, 9.271, 5.447], [9.021, 5.373, 10.86], [2.534, 5.822, 10.741], [6.146, 5.94, 12.58], [2.5, 8.381, 8.512], [2.096, 2.129, 6.847], [8.59, 2.023, 6.648], [3.537, 6.786, 13.686], [5.71, 4.23, 5.874], [5.738, 3.947, 9.139], [8.688, 4.355, 12.099], [8.686, 2.758, 11.571], [7.294, 2.243, 10.928], [9.543, 4.421, 13.432], [1.685, 7.072, 7.976], [0.053, 6.23, 6.238], [9.991, 10.393, 6.364], [1.025, 9.971, 6.59], [6.358, 1.894, 12.258], [6.66, 10.376, 8.826], [6.28, 5.552, 6.662], [3.852, 8.416, 7.63], [5.303, 1.534, 5.574], [3.381, 3.003, 6.421], [5.571, 2.79, 8.0], [1.128, 8.597, 5.761], [9.788, 0.02, 18.817], [5.718, 0.02, 6.021], [2.946, 6.941, 5.67], [10.216, 3.061, 19.384], [8.036, 9.471, 19.193], [6.405, 9.322, 22.733], [9.919, 9.628, 15.079], [0.656, 8.315, 19.837], [6.403, 4.076, 22.734], [1.336, 0.678, 16.596], [8.156, 3.749, 24.545], [8.155, 9.001, 24.546], [4.653, 5.19, 23.028], [8.253, 3.692, 17.239], [2.788, 5.539, 18.396], [9.781, 1.395, 20.407], [9.904, 9.324, 22.729], [1.162, 1.307, 24.493], [8.154, 10.438, 23.02], [1.057, 4.536, 18.865], [2.969, 1.512, 20.454], [8.37, 4.233, 19.26], [9.907, 1.349, 22.538], [4.656, 1.307, 24.492], [2.901, 4.077, 22.735], [9.882, 5.662, 18.773], [1.133, 0.623, 20.784], [4.656, 10.437, 23.02], [4.628, 0.276, 20.895], [1.152, 3.747, 24.553], [4.916, 8.129, 20.702], [2.539, 3.025, 19.09], [6.404, 6.6, 22.543], [2.904, 7.853, 24.124], [8.189, 5.44, 20.926], [2.904, 2.6, 24.12], [6.414, 6.812, 20.437], [9.905, 2.603, 24.121], [8.654, 8.051, 17.751], [3.552, 6.845, 17.014], [1.15, 9.0, 24.547], [1.154, 5.188, 23.027], [10.03, 6.824, 20.47], [5.264, 7.838, 16.203], [2.907, 1.354, 22.532], [4.608, 2.753, 20.532], [1.3, 9.588, 18.478], [4.65, 3.747, 24.548], [4.663, 9.407, 19.311], [4.33, 4.252, 19.108], [9.907, 4.072, 22.734], [8.147, 1.31, 24.49], [0.964, 5.361, 20.809], [1.16, 6.56, 24.496], [1.153, 10.44, 23.019], [8.223, 8.001, 20.497], [2.909, 6.603, 22.54], [2.903, 9.328, 22.738], [9.904, 6.599, 22.543], [8.156, 6.559, 24.498], [0.951, 3.943, 16.864], [6.329, 1.689, 20.437], [6.402, 1.35, 22.534], [4.656, 8.997, 24.546], [6.405, 7.851, 24.125], [8.124, 0.18, 20.876], [8.073, 2.662, 20.562], [9.905, 7.856, 24.122], [4.515, 3.252, 17.065], [4.978, 5.373, 20.623], [6.402, 2.602, 24.118], [8.156, 5.189, 23.025], [4.654, 6.557, 24.502], [6.626, 2.962, 15.259], [3.22, 8.445, 18.172], [5.151, 5.661, 17.536], [3.005, 0.251, 18.91], [2.474, 2.535, 16.604], [4.127, 2.181, 14.205], [6.216, 8.592, 14.183], [6.154, 0.069, 14.671], [6.863, 6.905, 13.679], [7.072, 4.631, 12.503], [6.839, 7.118, 17.054], [6.375, 4.021, 16.867], [7.25, 5.931, 18.644], [7.63, 8.302, 15.62], [5.917, 1.771, 14.041], [9.451, 2.036, 15.281], [6.28, 8.253, 18.627], [6.079, 6.847, 11.223], [4.432, 8.192, 13.777], [6.362, 0.25, 18.972], [0.232, 0.847, 14.94], [9.671, 4.237, 15.505], [2.954, 3.542, 12.265], [4.642, 5.675, 13.15], [9.718, 8.073, 16.118], [3.028, 6.403, 15.186], [0.85, 8.316, 17.013], [9.879, 6.403, 15.495]]}, "structure_after_r2SCAN": {"cell_angstrom": [10.5, 10.5, 30.0], "elements": "O Si O Si O O O O O O Si O Si O O O O Si O Si O O O Si O O Si O O O O Si Si Si O O Si O Si O O O O O O O Si Si Si O Si O Si Si O Si O O O O Si O Si Si O O O O O O Si O O Hf O O O O O O O Hf O O Hf O O Hf Hf Hf Hf O O O O O Hf O O O O O Hf O Hf Hf Hf O Hf O Hf Hf O O O Hf O Hf Hf O O O O Hf O O O O O O Hf O O Hf O O Hf O O Hf Hf O O O O O Lu O Ta O O O Ta Ta O O Ta O O O O O Ta Lu O O Ta O O O", "tags": "10001100010110110101101110011001111100011100111000100111100001000000010011211212221112221112221121211221212112211211211221221222211222112112221111111111111111111111111111", "positions_angstrom": [[1.502, 3.496, 10.18], [8.499, 0.38, 6.67], [6.005, 5.307, 8.263], [9.253, 5.872, 7.205], [7.278, 5.831, 15.853], [6.897, 3.597, 10.134], [2.183, 1.842, 8.451], [8.112, 10.235, 8.114], [0.698, 2.908, 6.531], [6.242, 9.078, 9.692], [9.8, 2.844, 7.378], [8.455, 8.018, 10.721], [1.028, 2.075, 9.539], [5.594, 0.103, 7.644], [1.891, 2.512, 14.487], [0.985, 0.866, 10.572], [1.512, 9.627, 8.12], [6.897, 8.308, 10.943], [10.091, 1.973, 8.714], [9.426, 6.866, 10.103], [4.297, 4.036, 9.962], [7.318, 10.379, 5.658], [6.993, 1.036, 9.943], [2.838, 4.325, 10.703], [0.387, 0.765, 13.056], [7.854, 5.862, 6.373], [1.434, 7.113, 6.356], [1.473, 9.091, 11.904], [2.852, 8.26, 10.059], [1.994, 0.681, 6.091], [9.397, 4.352, 7.744], [1.908, 7.469, 11.182], [1.428, 0.154, 11.936], [2.918, 2.379, 13.194], [6.59, 3.867, 18.734], [6.764, 9.245, 12.308], [5.011, 2.874, 6.456], [5.503, 6.865, 6.155], [4.252, 7.87, 6.163], [0.405, 7.238, 10.553], [2.359, 7.059, 12.75], [2.814, 0.941, 12.47], [9.069, 6.907, 8.469], [4.816, 9.271, 5.447], [9.061, 5.431, 10.808], [2.514, 5.865, 10.7], [6.232, 5.992, 12.542], [2.5, 8.381, 8.512], [2.096, 2.129, 6.847], [8.59, 2.023, 6.648], [3.658, 6.872, 13.618], [5.71, 4.23, 5.874], [5.738, 3.947, 9.139], [8.765, 4.407, 12.032], [8.784, 2.822, 11.479], [7.382, 2.264, 10.882], [9.662, 4.498, 13.338], [1.685, 7.072, 7.976], [0.053, 6.23, 6.238], [9.991, 10.393, 6.364], [1.025, 9.971, 6.59], [6.528, 1.926, 12.27], [6.66, 10.376, 8.826], [6.28, 5.552, 6.662], [3.852, 8.416, 7.63], [5.303, 1.534, 5.574], [3.381, 3.003, 6.421], [5.571, 2.79, 8.0], [1.128, 8.597, 5.761], [10.051, 0.462, 18.659], [5.718, 0.02, 6.021], [2.946, 6.941, 5.67], [10.479, 3.511, 19.277], [8.314, 9.932, 18.996], [6.681, 9.842, 22.574], [10.107, 9.884, 15.087], [0.897, 8.764, 19.635], [6.678, 4.595, 22.575], [1.54, 0.891, 16.557], [8.431, 4.269, 24.386], [8.431, 9.52, 24.387], [4.929, 5.709, 22.869], [8.495, 4.039, 17.152], [3.031, 5.986, 18.321], [10.054, 1.819, 20.24], [10.179, 9.843, 22.57], [1.437, 1.827, 24.334], [8.429, 10.958, 22.861], [1.303, 4.97, 18.722], [3.237, 1.945, 20.301], [8.637, 4.669, 19.138], [10.183, 1.868, 22.38], [4.931, 1.827, 24.333], [3.177, 4.596, 22.576], [10.14, 6.102, 18.611], [1.409, 1.075, 20.66], [4.931, 10.957, 22.862], [4.9, 0.734, 20.719], [1.428, 4.267, 24.394], [5.202, 8.618, 20.516], [2.773, 3.472, 19.003], [6.68, 7.119, 22.384], [3.179, 8.373, 23.965], [8.474, 5.916, 20.779], [3.179, 3.12, 23.961], [6.691, 7.296, 20.278], [10.18, 3.122, 23.962], [8.913, 8.428, 17.602], [3.772, 7.21, 16.895], [1.425, 9.52, 24.388], [1.43, 5.707, 22.868], [10.291, 7.286, 20.301], [5.48, 8.137, 16.043], [3.182, 1.873, 22.373], [4.862, 3.204, 20.415], [1.63, 9.964, 18.225], [4.926, 4.267, 24.389], [4.955, 9.879, 19.114], [4.577, 4.7, 19.015], [10.183, 4.592, 22.575], [8.423, 1.83, 24.331], [1.221, 5.836, 20.656], [1.436, 7.079, 24.337], [1.428, 10.959, 22.86], [8.486, 8.48, 20.314], [3.184, 7.123, 22.381], [3.178, 9.847, 22.579], [10.179, 7.119, 22.384], [8.432, 7.079, 24.339], [1.217, 4.226, 16.772], [6.6, 2.153, 20.266], [6.678, 1.869, 22.375], [4.931, 9.516, 24.387], [6.681, 8.371, 23.966], [8.376, 0.64, 20.704], [8.347, 3.106, 20.427], [10.18, 8.375, 23.963], [4.719, 3.595, 17.026], [5.262, 5.849, 20.488], [6.678, 3.122, 23.959], [8.432, 5.709, 22.866], [4.93, 7.076, 24.343], [6.807, 3.112, 15.262], [3.516, 8.901, 17.986], [5.379, 6.019, 17.43], [3.277, 0.744, 18.69], [2.717, 2.775, 16.624], [4.302, 2.3, 14.14], [6.33, 8.707, 14.081], [6.282, 0.181, 14.654], [6.934, 6.995, 13.612], [7.163, 4.681, 12.495], [7.078, 7.45, 16.919], [6.597, 4.305, 16.755], [7.504, 6.358, 18.535], [7.876, 8.449, 15.426], [6.1, 1.89, 14.042], [9.606, 2.256, 15.283], [6.54, 8.706, 18.41], [6.138, 6.875, 11.178], [4.545, 8.275, 13.646], [6.643, 0.716, 18.785], [0.405, 1.102, 14.901], [9.918, 4.457, 15.404], [3.003, 3.637, 12.232], [4.731, 5.718, 13.118], [10.009, 8.277, 16.031], [3.217, 6.56, 15.156], [1.182, 8.529, 16.87], [10.138, 6.602, 15.394]]}, "run_times": ["melt and quench of 2 cells with the learned potential PET-MAD, 64 runs (170 atoms): 3,289 to 6,056 s each on 4 vCPUs (AMD EPYC, Intel Xeon).", "r²SCAN relaxation, 127 runs (170 atoms): 133 to 1,243 s each on 16 vCPUs (AMD EPYC, Intel Xeon).", "HSE06 single point, 4 runs (170 atoms): 658 to 1,104 s each on 16 vCPUs (AMD EPYC, Intel Xeon)."]}